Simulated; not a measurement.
{"material": "amorphous P₁₀Se₇₇S₁₃", "family": "infrared chalcogenide glasses", "design": {"base": "Se", "second": "P", "second_percent": 10, "third": "S", "third_percent": 13, "fourth": null, "fourth_percent": 0}, "nominal_atomic_percent": {"P": 10.0, "S": 13.0, "Se": 77.0}, "method": "One cell of this glass, which learned potentials quenched from the melt and DFT then relaxed. One cell's values scatter about the glass's. The melts were cooled under a load, which was chosen to bring six trial glasses near their measured densities. So fast a quench leaves more disorder than a real glass has, and the composition may really crystallise or unmix. VASP then calculated the cells in r²SCAN+rVV10 at one k-point, without spin. A learned potential proposes how the ions follow a strain or a field, and directions in which it slides are pinned. That can leave one cell's modulus a fifth too high. The moduli are Voigt's averages, an upper bound. Neighbours are counted within 0.4 Å of the sum of their covalent radii but not across four-membered rings, and their means are over the atoms. The mean bond length averages each kind of bond's median. The formation energy is from the elements' crystals and molecules, with no correction. The electrons' responses are plain r²SCAN's. The spectrum is of independent electrons on a finer mesh, with the empty bands raised by HSE06's shift. Tauc's line is fitted where α is 100,000 to 400,000 per cm. The index is at 1550 nm, from that spectrum alone. The index leaves out the defects' absorption, below the Tauc gap or under 0.25 eV in r²SCAN. A nearly gapless cell's index can be a fifth from the others'.", "check_against_measurements": {"summary": "Against measurements on chalcogenide films and glasses, this method's mean error, and its root-mean-square error in a change, were: density 3% low and 4% (32 cases, and 1 with no value); Young's modulus 14% low and 20% (32 cases); index 7% high and 11% (18 cases); dielectric constant κ 4% high and 24% (8 cases, and 2 with no value); Tauc gap 22% low and 29% (27 cases). Over amorphous materials of all sorts, they were 1% high and 2% for 50 bond lengths, and 1% high and 13% for 53 coordination numbers. Between like materials the Tauc gap did no better than predicting no change. There were too few cases to judge dielectric constant κ. No formation energy or thermal conductivity was compared.", "properties": {"density": {"bar": "met", "least_change_taken_as_resolved": "10%"}, "Young's modulus": {"bar": "missed, with an error in a change of 20%, against a bar of 13% and 44% for predicting no change", "least_change_taken_as_resolved": "22%"}, "refractive index": {"bar": "missed, with an error in a change of 11%, against a bar of 3.5% and 22% for predicting no change", "least_change_taken_as_resolved": "13%"}, "mean bond length": {"bar": "missed, with an error in a change of 2.7% among films, against a bar of 2% and 22% for predicting no change", "least_change_taken_as_resolved": "4%"}, "mean coordination number": {"bar": "missed, with an error in a change of 13% (15% among films), against a bar of 10% and 69% for predicting no change", "least_change_taken_as_resolved": "17%"}}, "failed": {"Tauc gap, between like materials": "an error in a change of 29%, against a bar of 9% and 24% for predicting no change"}}, "atoms_in_the_cell": {"P": 10, "S": 13, "Se": 77}, "density_g_per_cm3": 3.586, "youngs_modulus_gpa": 9.996, "mean_coordination": 2.1, "mean_bond_length_angstrom": 2.3, "formation_energy_ev_per_atom": 0.067, "refractive_index": 2.442, "tauc_gap_ev": 1.738, "bulk_modulus_gpa": 8.411, "shear_modulus_gpa": 3.839, "hse06_gap_between_levels_at_gamma_ev": 1.22, "failures": ["It gave no response to a field. The electrons didn't reach self-consistency."], "structure_from_the_learned_potential": {"cubic_cell_side_angstrom": 14.474, "positions_angstrom": {"P": [[12.989, 4.262, 12.341], [12.62, 0.779, 12.252], [13.203, 12.017, 12.402], [6.659, 0.793, 9.561], [3.507, 11.467, 1.13], [10.87, 9.361, 12.157], [5.396, 4.087, 1.469], [9.909, 1.964, 8.906], [2.038, 12.912, 6.039], [0.71, 6.148, 2.66]], "S": [[13.257, 2.408, 13.418], [13.248, 3.371, 7.519], [11.225, 4.63, 11.676], [13.647, 12.826, 10.402], [12.936, 12.629, 2.552], [12.832, 8.684, 12.604], [13.143, 13.782, 13.637], [1.853, 5.097, 11.428], [11.581, 0.731, 6.04], [10.829, 0.574, 11.542], [7.493, 8.216, 11.599], [13.305, 5.086, 6.43], [6.616, 2.621, 10.183]], "Se": [[6.704, 6.162, 11.768], [13.619, 2.986, 2.471], [10.375, 9.576, 6.632], [13.879, 9.537, 10.854], [5.608, 9.453, 8.809], [8.337, 4.907, 7.663], [1.649, 12.529, 0.288], [0.397, 1.126, 1.768], [7.452, 0.037, 1.339], [5.865, 10.375, 5.482], [8.616, 0.03, 8.791], [3.312, 12.067, 7.75], [3.282, 4.724, 0.785], [12.219, 9.315, 9.064], [4.794, 4.616, 3.648], [3.864, 3.363, 7.317], [6.22, 13.628, 11.127], [11.901, 10.791, 5.27], [9.518, 0.269, 5.404], [9.787, 3.772, 1.313], [7.808, 8.618, 2.802], [10.914, 13.506, 2.241], [7.434, 8.171, 8.133], [2.125, 12.39, 12.493], [10.045, 9.346, 2.972], [9.752, 3.093, 6.932], [5.271, 11.523, 14.473], [7.85, 5.28, 13.639], [14.105, 6.674, 7.696], [11.616, 0.533, 8.262], [14.369, 12.842, 6.767], [10.942, 11.656, 12.093], [10.238, 10.668, 1.017], [6.637, 5.961, 1.047], [2.701, 0.101, 11.876], [7.244, 11.93, 6.556], [14.003, 5.506, 13.983], [4.147, 7.033, 6.984], [2.831, 9.368, 1.993], [14.449, 4.299, 10.586], [6.423, 10.455, 3.199], [7.317, 1.678, 3.038], [13.475, 7.306, 3.701], [7.688, 1.457, 13.951], [14.261, 14.123, 3.477], [2.693, 0.35, 5.484], [4.377, 9.381, 12.044], [0.769, 4.12, 3.721], [9.916, 2.139, 14.078], [12.112, 6.584, 0.415], [2.74, 2.827, 14.018], [9.705, 8.878, 14.003], [1.887, 8.532, 0.035], [9.557, 2.404, 3.215], [2.101, 10.095, 8.075], [0.518, 2.066, 6.979], [2.131, 2.443, 8.654], [3.784, 12.559, 3.093], [4.223, 8.032, 10.063], [6.331, 14.064, 6.071], [2.551, 6.971, 3.529], [11.926, 5.888, 2.649], [3.323, 3.515, 11.827], [8.956, 8.394, 9.988], [5.081, 0.379, 7.877], [9.562, 12.816, 4.038], [2.037, 11.396, 4.306], [8.129, 5.838, 5.565], [2.763, 5.176, 6.366], [10.366, 7.483, 5.588], [3.824, 7.657, 13.475], [12.134, 7.034, 8.997], [14.267, 0.445, 10.695], [2.646, 8.658, 6.232], [14.025, 10.538, 6.262], [6.42, 3.897, 5.108], [4.937, 0.364, 12.615]]}}, "structure_relaxed_by_dft": {"cubic_cell_side_angstrom": 14.663, "positions_angstrom": {"P": [[12.945, 4.44, 12.612], [12.85, 1.064, 12.318], [13.673, 12.624, 12.033], [6.657, 0.845, 9.647], [3.554, 11.564, 1.271], [11.858, 9.786, 11.909], [4.788, 4.057, 1.656], [9.868, 2.18, 8.965], [2.01, 12.618, 6.168], [14.644, 6.223, 3.257]], "S": [[13.211, 2.609, 13.713], [13.526, 3.787, 7.642], [11.198, 4.785, 11.906], [14.285, 13.739, 10.289], [13.248, 12.739, 2.416], [13.344, 9.725, 13.402], [13.566, 14.135, 13.509], [1.641, 5.209, 11.818], [11.791, 1.067, 6.158], [11.104, 0.74, 11.549], [7.374, 7.627, 11.938], [14.106, 5.569, 6.853], [6.524, 2.687, 10.202]], "Se": [[5.948, 5.912, 11.984], [13.516, 2.852, 2.508], [10.794, 9.396, 6.363], [0.568, 9.328, 12.169], [6.287, 10.238, 9.676], [8.083, 4.959, 7.459], [1.622, 12.227, 0.198], [0.353, 1.143, 1.96], [8.134, 14.212, 1.303], [6.495, 10.734, 5.56], [8.676, 0.173, 8.906], [3.488, 11.767, 7.694], [2.707, 4.645, 0.86], [14.528, 9.772, 9.991], [4.302, 4.775, 3.784], [3.821, 3.111, 7.425], [6.185, 13.939, 11.297], [12.212, 10.758, 5.057], [9.874, 0.459, 5.268], [9.262, 3.738, 0.899], [7.889, 9.111, 2.378], [11.259, 13.668, 2.137], [7.29, 8.444, 8.547], [2.417, 12.445, 12.678], [10.142, 9.789, 2.126], [9.746, 3.26, 6.964], [5.336, 12.109, 0.315], [6.934, 4.647, 13.715], [0.671, 6.625, 8.352], [11.679, 0.846, 8.385], [14.641, 12.245, 7.094], [11.529, 12.069, 11.516], [10.162, 11.116, 0.2], [6.232, 5.703, 1.046], [2.741, 0.05, 12.243], [7.684, 12.535, 6.443], [13.824, 5.859, 14.214], [4.725, 6.627, 7.855], [3.147, 9.372, 1.994], [14.435, 4.444, 10.898], [6.606, 10.881, 3.186], [7.436, 1.271, 2.765], [12.452, 7.142, 3.826], [8.085, 0.664, 13.892], [14.555, 14.128, 3.531], [2.455, 14.646, 5.841], [4.656, 9.442, 12.974], [0.249, 4.11, 3.949], [9.936, 2.09, 14.004], [11.837, 6.833, 0.284], [2.444, 2.728, 14.207], [10.002, 9.454, 13.148], [1.93, 8.352, 0.299], [9.415, 2.528, 2.926], [2.631, 9.58, 7.686], [0.339, 2.196, 7.103], [2.019, 2.392, 8.763], [3.636, 12.605, 3.251], [4.239, 9.617, 10.651], [6.386, 14.488, 6.096], [1.426, 7.283, 4.364], [11.3, 5.728, 2.294], [3.082, 3.57, 12.08], [8.694, 7.439, 10.232], [5.122, 0.08, 8.037], [10.011, 13.079, 4.055], [1.966, 11.203, 4.362], [7.646, 5.378, 5.247], [3.056, 5.228, 6.806], [10.177, 7.758, 4.863], [3.681, 7.401, 13.662], [13.469, 7.803, 9.352], [14.542, 1.234, 10.825], [4.26, 8.371, 6.418], [14.287, 10.156, 6.031], [6.051, 3.636, 4.834], [4.988, 0.55, 12.82]]}}, "run_times": ["melt and quench on a learned NEP in LAMMPS, and an anneal on PET-MAD-S 1.6, 6 runs (100 atoms): 872 to 1,520 s each on 4 vCPUs (AMD EPYC).", "r²SCAN+rVV10 relaxation in VASP, 6 runs (100 atoms): 655 to 2,177 s each on 16 vCPUs (AMD EPYC).", "r²SCAN response to a field in VASP, 2 runs (100 atoms): 1,219 to 3,023 s each on 16 vCPUs (AMD EPYC, Intel Xeon).", "r²SCAN+rVV10 force constants in VASP, 2 runs (100 atoms): 894 to 921 s each on 16 vCPUs (AMD EPYC).", "r²SCAN+rVV10 elastic constants in VASP, 6 runs (100 atoms): 582 to 1,234 s each on 16 vCPUs (AMD EPYC, Intel Xeon).", "HSE06 levels in VASP, 4 runs (100 atoms): 105 to 237 s each on 16 vCPUs (AMD EPYC).", "r²SCAN optical spectrum in VASP, 4 runs (100 atoms): 459 to 1,060 s each on 16 vCPUs (AMD EPYC, Intel Xeon).", "r²SCAN response to a field in VASP, with no result, 2 runs: 69 to 10,355 s each on 16 vCPUs (AMD EPYC)."]}